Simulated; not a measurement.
{"material": "amorphous Si₀.₉La₀.₁O₁.₆₇N₀.₁₉ on 4H-SiC", "family": "amorphous insulators on GaN and silicon carbide", "design": {"channel": "4H-SiC", "host": "Si", "guest": "La", "share": 0.1, "nitrogen": 0.1}, "what": "one cell of amorphous Si₀.₉La₀.₁O₁.₆₇N₀.₁₉", "formula": "La4N8O66Si36", "method": "Quenched from the melt with the learned potential PET-MAD, which also gave the vibrations, and relaxed with its cell in r²SCAN (our DFT code). The gap with vibrations is from one snapshot, so its difference from the gap at rest is noisy. A gap is at Γ. It passes over one filled level for every 20 anions, and up to as many empty ones that are spread over fewer than ten atoms. The optical permittivity is from r²SCAN in VASP.", "check_against_measurements": {"summary": "Barriers for holes were compared with 18 photoemission values from three groups, mostly of simple oxides on GaN. A change of insulator within one group's values was 0.63 eV off, against 1.03 eV for predicting no change, but among the metal oxides alone it was hardly better than predicting no change. Barriers for electrons failed the same check (1.6 eV off, no better than no change), and oxynitrides, the interface's own dipole and the other properties are unchecked.", "properties": {"barrier for holes": {"bar": "missed, with an error in a change of 0.63 eV, where 0.5 was allowed and predicting no change gives 1.03", "least_change_taken_as_resolved": "0.65 eV"}}, "failed": {"barrier for electrons": "an error in a change of 1.63 eV, against a bar of 0.50 and 1.60 for predicting no change"}}, "known_limit": "Against 12 measured cases on GaN and SiC, ten of this method's conduction edges were within about 0.8 eV, as often high as low. MgO's was about 3 eV too low, and that of an oxide of Al and Ti 1.5 eV too high. So a change in the barrier for electrons between insulators was no better than predicting none.", "caveats": ["By our own rule, a cell is partly crystallised if its cations' strongest Bragg peak is over half a perfect crystal's. Glassy ones have 0.15 to 0.4 of it, and some lie between.", "The hybrid's gaps of these glasses can miss those of real films by about 2 eV either way. Silica's is 9.9 eV against a measured 8.9 (Afanas'ev and Stesmans, 2000), and MgO's barriers on GaN are 2.3 eV for holes and 0.1 for electrons, against a measured 1.2 and 2.8 (Supardan and colleagues, 2019)."], "quench_ps": 13.8, "partly_crystallised": false, "density_g_cm3": 2.585, "optical_permittivity_zz": 2.337, "gap_ev": {"r2scan": 4.818, "hse06": 5.982, "dielectric_dependent_pbe0": 8.444, "dielectric_dependent_pbe0_with_vibrations": 7.977}, "cations": {"La": {"anions_around": 5.25, "median_bond_angstrom": 2.48}, "Si": {"anions_around": 3.972, "median_bond_angstrom": 1.627}}, "largest_force_left_ev_angstrom": 0.053, "structure_from_learned_potential": {"lattice_angstrom": [[12.013, 0.0, 0.0], [0.0, 12.013, 0.0], [0.0, 0.0, 12.013]], "sites_fractional": [["O", 0.5021, 0.4136, 0.3715], ["O", 0.7271, 0.3025, 0.8768], ["O", 0.8771, 0.2107, 0.4946], ["Si", 0.8967, 0.8416, 0.121], ["Si", 0.1812, 0.9892, 0.6663], ["O", 0.971, 0.2971, 0.8673], ["O", 0.8061, 0.5253, 0.2394], ["Si", 0.2485, 0.9436, 0.023], ["Si", 0.2917, 0.6932, 0.3643], ["O", 0.967, 0.6006, 0.3504], ["Si", 0.1773, 0.394, 0.5092], ["N", 0.344, 0.9426, 0.1314], ["O", 0.6568, 0.9563, 0.0689], ["Si", 0.4623, 0.5222, 0.2939], ["Si", 0.4021, 0.0101, 0.6042], ["Si", 0.5705, 0.3087, 0.3167], ["Si", 0.909, 0.6177, 0.7417], ["N", 0.2041, 0.851, 0.6586], ["Si", 0.3771, 0.6473, 0.765], ["O", 0.2839, 0.3581, 0.5839], ["O", 0.1079, 0.4454, 0.7691], ["O", 0.4255, 0.7174, 0.8726], ["Si", 0.6885, 0.4812, 0.1894], ["Si", 0.0637, 0.7877, 0.9641], ["O", 0.2793, 0.1545, 0.2478], ["O", 0.719, 0.8709, 0.8845], ["O", 0.4327, 0.5257, 0.7584], ["La", 0.6556, 0.4662, 0.875], ["O", 0.2524, 0.7287, 0.4885], ["Si", 0.5675, 0.2003, 0.5509], ["O", 0.1715, 0.2183, 0.8801], ["O", 0.9415, 0.3808, 0.3556], ["O", 0.4382, 0.9478, 0.7197], ["O", 0.0972, 0.6583, 0.9725], ["O", 0.2995, 0.9431, 0.897], ["Si", 0.483, 0.2474, 0.0867], ["Si", 0.7084, 0.1992, 0.959], ["N", 0.2336, 0.642, 0.7558], ["O", 0.0192, 0.1911, 0.0646], ["O", 0.17, 0.6823, 0.3015], ["O", 0.0572, 0.4456, 0.9847], ["O", 0.8064, 0.1581, 0.0435], ["O", 0.6783, 0.0872, 0.8881], ["Si", 0.0473, 0.6556, 0.256], ["O", 0.2075, 0.0686, 0.0564], ["O", 0.6769, 0.359, 0.2514], ["O", 0.0438, 0.1945, 0.3494], ["O", 0.3797, 0.9033, 0.5235], ["N", 0.0376, 0.6579, 0.7031], ["O", 0.4989, 0.2948, 0.6149], ["Si", 0.7661, 0.4731, 0.5885], ["Si", 0.3146, 0.083, 0.1442], ["O", 0.3469, 0.8009, 0.3027], ["O", 0.4973, 0.0853, 0.5508], ["Si", 0.8445, 0.8328, 0.8613], ["O", 0.7705, 0.8039, 0.1584], ["O", 0.4905, 0.2624, 0.2197], ["O", 0.9168, 0.9796, 0.1218], ["O", 0.984, 0.764, 0.1947], ["La", 0.1473, 0.2871, 0.2328], ["Si", 0.1375, 0.5541, 0.6923], ["O", 0.9084, 0.5117, 0.8321], ["La", 0.3081, 0.2539, 0.7495], ["O", 0.0623, 0.0329, 0.7013], ["O", 0.89, 0.9217, 0.7702], ["O", 0.4126, 0.1375, 0.0687], ["O", 0.2552, 0.5113, 0.0273], ["O", 0.8352, 0.7121, 0.8021], ["N", 0.2783, 0.0775, 0.6336], ["O", 0.0928, 0.8267, 0.8395], ["O", 0.5815, 0.5569, 0.234], ["O", 0.8144, 0.3547, 0.6388], ["Si", 0.3808, 0.475, 0.0604], ["Si", 0.9807, 0.2732, 0.4351], ["Si", 0.4148, 0.9979, 0.8432], ["Si", 0.8144, 0.2204, 0.6137], ["O", 0.3827, 0.4766, 0.1932], ["O", 0.5127, 0.9418, 0.9165], ["Si", 0.1252, 0.5467, 0.0398], ["Si", 0.4722, 0.6931, 0.9972], ["O", 0.0634, 0.3203, 0.5335], ["Si", 0.9443, 0.0451, 0.7708], ["O", 0.4179, 0.3505, 0.0216], ["Si", 0.6426, 0.8319, 0.1205], ["O", 0.1528, 0.5187, 0.5647], ["O", 0.6885, 0.1757, 0.6056], ["O", 0.8436, 0.5726, 0.6366], ["Si", 0.3176, 0.7988, 0.58], ["Si", 0.0089, 0.4241, 0.8606], ["O", 0.0751, 0.557, 0.1639], ["Si", 0.4077, 0.8326, 0.1896], ["O", 0.691, 0.4786, 0.0557], ["N", 0.3904, 0.5969, 0.3824], ["O", 0.3894, 0.734, 0.0946], ["O", 0.4042, 0.7184, 0.6497], ["O", 0.6422, 0.4902, 0.6343], ["O", 0.4731, 0.5558, 0.0008], ["O", 0.8758, 0.1403, 0.7048], ["Si", 0.1405, 0.7515, 0.7397], ["O", 0.6043, 0.2367, 0.0354], ["O", 0.1977, 0.395, 0.378], ["O", 0.5434, 0.8389, 0.2115], ["Si", 0.8751, 0.499, 0.3528], ["Si", 0.6411, 0.9679, 0.9355], ["La", 0.454, 0.4783, 0.5637], ["O", 0.7858, 0.4902, 0.4548], ["O", 0.5967, 0.7398, 0.027], ["O", 0.5942, 0.2274, 0.4187], ["Si", 0.9235, 0.0908, 0.0417], ["O", 0.4159, 0.1298, 0.8349], ["N", 0.9741, 0.0781, 0.9052], ["N", 0.9245, 0.8131, 0.9817], ["O", 0.148, 0.8564, 0.042], ["Si", 0.0499, 0.2004, 0.9259]]}, "structure_after_r2scan": {"lattice_angstrom": [[11.84, 0.168, -0.154], [0.168, 12.248, 0.513], [-0.154, 0.513, 12.138]], "sites_fractional": [["O", 0.4997, 0.4053, 0.3735], ["O", 0.6946, 0.3021, 0.8951], ["O", 0.869, 0.2258, 0.5047], ["Si", 0.904, 0.83, 0.1105], ["Si", 0.1816, 0.9867, 0.6604], ["O", 0.9613, 0.3075, 0.8796], ["O", 0.8058, 0.5219, 0.2395], ["Si", 0.2492, 0.9434, 0.0131], ["Si", 0.301, 0.6941, 0.3607], ["O", 0.978, 0.5902, 0.3427], ["Si", 0.1675, 0.4062, 0.5165], ["N", 0.3495, 0.9514, 0.1193], ["O", 0.668, 0.9442, 0.0614], ["Si", 0.4638, 0.5201, 0.2973], ["Si", 0.4046, 0.0091, 0.6018], ["Si", 0.5692, 0.304, 0.3228], ["Si", 0.9026, 0.6277, 0.738], ["N", 0.1996, 0.8514, 0.6443], ["Si", 0.382, 0.65, 0.7614], ["O", 0.2759, 0.3739, 0.5981], ["O", 0.1018, 0.4508, 0.7726], ["O", 0.4226, 0.7215, 0.8648], ["Si", 0.6868, 0.4798, 0.1927], ["Si", 0.0721, 0.784, 0.9566], ["O", 0.2477, 0.1322, 0.2401], ["O", 0.7197, 0.8762, 0.8745], ["O", 0.4512, 0.5349, 0.7651], ["La", 0.6326, 0.4699, 0.8877], ["O", 0.2628, 0.7378, 0.4773], ["Si", 0.5682, 0.1994, 0.5578], ["O", 0.1644, 0.2295, 0.8844], ["O", 0.9458, 0.3768, 0.3541], ["O", 0.439, 0.9424, 0.7204], ["O", 0.1073, 0.6559, 0.9734], ["O", 0.2959, 0.945, 0.8878], ["Si", 0.4798, 0.2438, 0.1003], ["Si", 0.6936, 0.1877, 0.9683], ["N", 0.236, 0.6384, 0.746], ["O", 0.0148, 0.1821, 0.0696], ["O", 0.1803, 0.6731, 0.2996], ["O", 0.0552, 0.4478, 0.9895], ["O", 0.8038, 0.144, 0.0431], ["O", 0.6706, 0.0894, 0.8878], ["Si", 0.0608, 0.6427, 0.2499], ["O", 0.1943, 0.0609, 0.0396], ["O", 0.6732, 0.3564, 0.255], ["O", 0.0516, 0.193, 0.3851], ["O", 0.3823, 0.9121, 0.52], ["N", 0.0332, 0.6628, 0.6968], ["O", 0.4879, 0.2892, 0.606], ["Si", 0.7696, 0.4812, 0.5868], ["Si", 0.2937, 0.0829, 0.1336], ["O", 0.3529, 0.7979, 0.2893], ["O", 0.5059, 0.083, 0.5597], ["Si", 0.8471, 0.8381, 0.8529], ["O", 0.7806, 0.7856, 0.1509], ["O", 0.4877, 0.2519, 0.2326], ["O", 0.9228, 0.9633, 0.1171], ["O", 0.9977, 0.7506, 0.1821], ["La", 0.14, 0.2845, 0.2546], ["Si", 0.1329, 0.5575, 0.6894], ["O", 0.9056, 0.5234, 0.8351], ["La", 0.2854, 0.2356, 0.7404], ["O", 0.0736, 0.0376, 0.7131], ["O", 0.8946, 0.9359, 0.7703], ["O", 0.3758, 0.1713, 0.0715], ["O", 0.2592, 0.4963, 0.024], ["O", 0.8377, 0.7281, 0.7891], ["N", 0.2775, 0.0741, 0.6238], ["O", 0.0987, 0.819, 0.8292], ["O", 0.5815, 0.5554, 0.2361], ["O", 0.8179, 0.3634, 0.6474], ["Si", 0.3888, 0.4782, 0.067], ["Si", 0.9808, 0.2767, 0.4513], ["Si", 0.4148, 0.9929, 0.837], ["Si", 0.8138, 0.234, 0.6246], ["O", 0.3817, 0.4817, 0.1976], ["O", 0.5128, 0.9364, 0.9184], ["Si", 0.1302, 0.5396, 0.0403], ["Si", 0.4713, 0.702, 0.9917], ["O", 0.0584, 0.3285, 0.5476], ["Si", 0.9533, 0.052, 0.7784], ["O", 0.4509, 0.3656, 0.0339], ["Si", 0.6501, 0.8198, 0.1136], ["O", 0.1368, 0.5274, 0.5625], ["O", 0.6887, 0.1869, 0.6247], ["O", 0.8296, 0.5828, 0.6405], ["Si", 0.3176, 0.8057, 0.57], ["Si", 0.0051, 0.4301, 0.8665], ["O", 0.0912, 0.5462, 0.1662], ["Si", 0.4135, 0.8352, 0.1776], ["O", 0.6872, 0.4801, 0.0614], ["N", 0.3982, 0.5934, 0.3845], ["O", 0.389, 0.7489, 0.0814], ["O", 0.4065, 0.7252, 0.6463], ["O", 0.6381, 0.491, 0.6073], ["O", 0.4707, 0.5677, 0.0074], ["O", 0.8882, 0.1549, 0.713], ["Si", 0.1389, 0.7491, 0.73], ["O", 0.5944, 0.1949, 0.0571], ["O", 0.191, 0.3991, 0.3886], ["O", 0.5509, 0.8283, 0.2021], ["Si", 0.8825, 0.497, 0.3507], ["Si", 0.6431, 0.966, 0.9303], ["La", 0.4519, 0.4754, 0.565], ["O", 0.8052, 0.4956, 0.458], ["O", 0.5998, 0.7379, 0.0222], ["O", 0.6025, 0.2222, 0.4276], ["Si", 0.9256, 0.0817, 0.0426], ["O", 0.4155, 0.1226, 0.8257], ["N", 0.9784, 0.0816, 0.91], ["N", 0.9305, 0.8111, 0.973], ["O", 0.1562, 0.85, 0.0311], ["Si", 0.0448, 0.204, 0.9332]]}, "run_times": ["r²SCAN and HSE06 on the channel's crystal in our DFT code (8 atoms): 8 s on 16 vCPUs (Intel Xeon).", "melt, quench and vibrations of the glass with PET-MAD, 6 runs (114 atoms): 1,972 to 2,677 s each on 4 vCPUs (AMD EPYC).", "r²SCAN relaxation of the glass in our DFT code, 6 runs (114 atoms): 191 to 504 s each on 16 vCPUs (Intel Xeon).", "levels of the glass in our DFT code, once with HSE06 and twice with dielectric-dependent PBE0, 6 runs (114 atoms): 348 to 663 s each on 16 vCPUs (Intel Xeon).", "melt and quench of the insulator on the channel with PET-MAD, 10 runs (288 atoms): 1,220 to 2,070 s each on 16 vCPUs (AMD EPYC).", "r²SCAN relaxation of the stack in our DFT code, 10 runs (384 atoms): 210 to 698 s each on 16 vCPUs (Intel Xeon)."]}